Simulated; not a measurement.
{"formula": "RbMg2TlBi2", "space_group": "P4mm", "property": "effective masses", "method": {"name": "r²SCAN+rVV10 without spin–orbit coupling or phonons, as the bare bands' conductivity masses, averaged over each edge's carriers at 300 K", "program": "The DFT code and BoltzTraP2 26.3.1", "known_error": "In our tests on two lead chalcogenides, of whose gaps spin–orbit coupling takes much, masses without it were about four times the measured ones or more."}, "notes": ["A carrier's mass is the harmonic mean over directions.", "The distance to the next band is the least at one k-point, among the states within 0.1 eV of the edge.", "Coordinates of k are in the reciprocal axes of the conventional cell.", "The remaining notes are on the crystal's structure and ground state.", "Without spin–orbit coupling, the gap in r²SCAN+rVV10 of a compound of Pb, Bi or Po can be far wider than the real one, as it is in PbTe and Bi₂Te₃.", "With spin–orbit coupling a gap in r²SCAN+rVV10 is usually too narrow, so it needn't be nearer the real one than the gap without."], "caution": "Some of these results are doubtful; see the notes after them.", "structure": {"cell": {"a": 4.808, "c": 8.63}, "sites": [["Rb", "1a", 0, 0, 0], ["Mg", "2c", 0.5, 0, 0.3724], ["Tl", "1b", 0.5, 0.5, 0.7039], ["Bi", "1a", 0, 0, 0.5808], ["Bi", "1b", 0.5, 0.5, 0.1739]], "relaxed_in": "r²SCAN+rVV10", "starting_structure": "a calculated one from the Open Quantum Materials Database"}, "values": {"electron_mass_mₑ": 0.37, "electron_masses_by_direction_mₑ": {"in the ab plane": 1.1, "along c": 0.15}, "electron_density_of_states_mass_mₑ": 1.8, "effective_density_of_conduction_states_at_300_K_per_cm3": 6e+19, "conduction_bottom_at": "near k = (0.47, 0.31, 0.5)", "distance_to_the_next_conduction_band_eV": 1.29, "hole_mass_mₑ": 0.39, "hole_masses_by_direction_mₑ": {"in the ab plane": 0.3, "along c": 0.9}, "hole_density_of_states_mass_mₑ": 1.1, "effective_density_of_valence_states_at_300_K_per_cm3": 3.1e+19, "valence_top_at": "near k = (0.12, 0.12, 0.5)", "distance_to_the_next_valence_band_eV": 0.38}, "ground_state": {"method": "r²SCAN+rVV10", "program": "dft", "energy_above_hull_meV_per_atom": 12, "magnetic_order": "none"}, "notes_on_the_results": {"notes": ["Spin–orbit coupling, which is left out, takes much of HSE06's gap, so the real masses may be far from these, and even several times lighter.", "With spin–orbit coupling HSE06 leaves little or no gap, so the real crystal may be a semimetal without these band edges.", "The remaining notes are on the crystal's structure and ground state.", "Spin–orbit coupling takes the ground state's density of states at the Fermi level from 0.00 to 0.06 per eV per atom."]}, "run_times": {"this_property": ["r²SCAN+rVV10 single point with band energies, 2 runs (6 atoms, 128 k-points): 8 s (bands at 1 k-point) and 13 s (bands at 40 k-points) on 4 vCPUs (AMD EPYC).", "r²SCAN+rVV10 single point with band energies, 5 runs (6 atoms, 128 k-points): from 10 s (bands at 210 k-points) to 13 s (bands at 320 k-points) on 16 vCPUs (AMD EPYC), summing to 58 s.", "BoltzTraP2, band interpolation and Boltzmann transport (6 atoms, 3 bands, 701 irreducible k-points): 16 s on 4 vCPUs (Intel Xeon).", "Together these used 18 vCPU-minutes."]}}